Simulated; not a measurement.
{"formula": "Zn2Ge2AsP3", "space_group": "C2", "property": "point defect", "of": {"defect": "O on P's site", "site": ["P", "2b", 0, 0.7553, 0.5]}, "method": {"name": "r²SCAN supercell at one k-point, searched from several starting structures in PBEsol, corrected for its size, and set against HSE06's band edges", "program": "VASP 6.6.1, with our DFT code for the band edges and the permittivity, and pydefect 0.10.1 for the correction", "known_error": "Twenty donors' levels were 0.15 eV from measured ones on average, but the seven deeper than 0.1 eV were 0.4 off and the worst 1.4; formation energies were 0.5 eV off for Schottky and Frenkel pairs, nearly all in halides, and a like calculation of neutral oxygen vacancies was 0.8 eV off."}, "notes": ["O₂ is taken as no richer than at 1000 K and 1 bar, and all else is at 0 K.", "Only the nearest neighbours are listed, so longer bonds may be left out.", "The remaining notes are on the crystal's structure and ground state.", "The gap in r²SCAN is typically 20 to 30% too narrow, by our tests."], "structure": {"cell": {"a": 12.142, "b": 5.493, "c": 5.511, "beta": 116.76}, "sites": [["Zn", "4c", 0.1291, 0, 0.8699], ["Ge", "4c", 0.1263, 0.5134, 0.381], ["As", "2a", 0, 0.2564, 0], ["P", "2b", 0, 0.7553, 0.5], ["P", "4c", 0.2501, 0.2594, 0.7441]], "relaxed_in": "r²SCAN", "starting_structure": "a calculated one from the Open Quantum Materials Database"}, "values": {"host_band_gap_eV": 1.8, "stable_charges": [1, -1], "transition_levels": [{"charges": "+1/-1", "above_valence_band_eV": 0.67, "below_conduction_band_eV": 1.13}], "formation_energy_with_fermi_level_at_valence_band_top_eV": {"+1": 1.37, "0": 2.34, "-1": 2.71}, "formation_energy_with_fermi_level_in_mid_gap_eV": 1.81, "growth_for_these_energies": {"favours_the_defect": "most", "chemical_potentials_from_elements_at_0_K_eV": {"O": -3.29, "P": -0.52}, "in_equilibrium_with": ["elemental Ge", "solid ZnGeP₂ from the Materials Project", "solid Zn₃P₂ from the Materials Project", "solid Zn₃(PO₄)₂ from the Materials Project"]}, "capture_of_a_carrier": {"charge_before": 0, "captures": "hole", "zero_phonon_line_eV": 0.96, "relaxation_energy_eV": 0.25, "mean_phonon_energy_meV": 20, "huang_rhys_factor": 12.4, "classical_barrier_to_nonradiative_capture_eV": 0.5, "emission_peak_if_radiative_eV": 0.71, "emission_width_at_300_K_eV": 0.28}}, "ground_state": {"method": "r²SCAN", "program": "our DFT code", "energy_above_hull_meV_per_atom": 4, "magnetic_order": "none"}, "notes_on_the_results": {"notes": ["Charges from +1 to −1 were calculated, in a supercell of 48 atoms whose images lie 10.2 Å apart. There, at one mean-value k-point, away from Γ, VASP relaxed 13 defect structures with PBEsol, and then, with r²SCAN, the best at each charge that the defect held. A relaxation stops, often at its first step in the second functional, once it is predicted to gain under 4 meV more in the first or 8 meV in the second, and that gain is counted. One that runs out of steps may have up to 50 meV left. The size correction (after Kumagai and Oba) uses a static permittivity of 12.6 to 13.0 by axis. Of two sites it is on the one that is lowest at a charge of +1, by 0.07 eV in PBEsol. Its other charges were started only there, and on another site its levels may differ.", "Aligned by the mean electrostatic potential, HSE06's valence-band top lies 0.26 eV below r²SCAN's, and its conduction-band bottom 0.17 eV above r²SCAN's, whose gap is 1.36 eV with the supercell's settings. Unless it is said below, a deep level stays put while those edges move, so its depth changes by that edge's shift.", "The level (+1/−1) takes more than one electron at once (negative U), and there the charge 0 lies 0.30 eV higher.", "At a charge of +1, it has 2 Ge at 1.97 Å and 1 Zn at 2.17 Å, where P had 2 Ge at 2.34 Å and 2 Zn at 2.35 Å (of which 1 Zn is now 3.03 Å away), and lies 0.4 Å off the site. At a charge of −1, it has 1 Ge at 1.83 Å and 2 Zn at 2.03 to 2.08 Å, where P had 2 Ge at 2.34 Å and 2 Zn at 2.35 Å (of which 1 Ge is now 2.87 Å away), and lies 0.8 Å off the site.", "These energies put the crystal 4 meV per atom above its competing phases of other formulas, which is within the functional's error, so it is taken as level with them, which narrows the chemical potentials' range or fixes them.", "At a charge of 0 the defect can capture a hole from the valence-band top, which frees 0.96 eV. The atoms then move, by 5.2 amu^½ Å in mass-weighted distance, and give 0.25 eV to phonons, so the emission peaks at 0.71 eV. Of that relaxation, 0.02 eV is the correction for the cell's size, mostly for the ions' polarisation beyond it. The motion and its forces are only those within the cell. By the forces that set off that motion, the phonons' mean energy is 20 meV, and so the Huang–Rhys factor is 12. That makes the band 0.17 eV wide at half its height in the cold, and 0.28 eV at 300 K. The two states' parabolas cross 0.50 eV up, which is the classical barrier to capture without light. Any error in HSE06's gap passes into these energies. This capture is at the level (+1/0), 0.96 eV above the valence-band top and 0.83 eV below the conduction-band bottom. That isn't among the levels above, since the state at a charge of 0 misses being stable by 0.30 eV where it comes nearest. In that state, with one unpaired electron and 44% of the atoms' spin on two Ge and one O, it has 2 Ge at 2.04 Å and 2 Zn at 2.25 Å, where P had 2 Ge at 2.34 Å and 2 Zn at 2.35 Å. Stiff modes rule the phonons' mean energy, so the Huang–Rhys factor is a lower bound. In our tests in GaN, this method's emission peaks were 0.15 to 0.9 eV too low."]}, "run_times": {"this_property": ["Our DFT code, r²SCAN single point (8 atoms, 60 k-points): 5 s on 4 vCPUs (AMD EPYC 9R45).", "Our DFT code, HSE06 single point with band energies (8 atoms, 5×5×5 k-mesh, bands at 4 k-points): 97 s on 16 vCPUs (AMD EPYC).", "Our DFT code, r²SCAN single point with band energies (8 atoms, 128 k-points, bands at 4 k-points): 7 s on 4 vCPUs (AMD EPYC 9R45).", "Our DFT code, r²SCAN DFPT Γ-point phonons, permittivity and Born charges with their ground state (8 atoms, 96 k-points, 384-point k-mesh for the density and further k-points of its own for the field's response): 97 s on 16 vCPUs (AMD EPYC).", "pydefect, finite-size charge corrections, 13 runs: 2 to 4 s each on 4 vCPUs (AMD EPYC), summing to 32 s.", "Its runs, timed or not, include those on the perfect crystal, and any on an element, but not those behind its hull of competing phases."]}}